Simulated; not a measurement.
{"formula": "Rb4CuCd3F12", "space_group": "I4/mmm", "property": "magnetic ground state among collinear orders", "method": {"name": "r²SCAN", "program": "dft", "known_error": "On insulators without a U in our tests, it told rightly whether a magnet has a net moment or is an antiferromagnet in 124 of 135, missed measured ordered moments by 0.4 μB on average, and gave an order to 9 of 22 that really have none. Its competing phases and elements may have used any of our builds. Put on one zero, their energies agreed within 0.13 meV per atom in nine of ten, but about one magnetic run in fifty ended in another state."}, "notes": ["The moments are spins alone, and a site's is that within a sphere whose radius is about 0.4 of its atom's shortest bond.", "A label such as F2 counts that element's sites, in the structure's order."], "caution": "Some of these results are doubtful; see the notes after them.", "values": {"magnetic_order": "ferromagnetic", "kind_of_order_is_decided_in_this_method": false, "net_moment_μB_per_formula_unit": 1.0, "magnetisation_T": 0.036, "site_moments_μB": {"Cu": 0.78, "F2": 0.06}, "list_of_orders_from_another_structure_or_filling": [{"order": "spins opposed in half of the Cu–Cu pairs at 7.51 Å", "energy_meV_per_magnetic_atom": -0.2}, {"order": "spins opposed in all of the Cu–Cu pairs at 7.51 Å", "energy_meV_per_magnetic_atom": 0.0}, {"order": "parallel spins", "energy_meV_per_magnetic_atom": 0}]}, "structure": {"cell": {"a": 8.724, "c": 8.582}, "sites": [["Rb", "8f", 0.25, 0.25, 0.25], ["Cu", "2a", 0, 0, 0], ["Cd", "2b", 0, 0, 0.5], ["Cd", "4c", 0, 0.5, 0], ["F", "4d", 0, 0.5, 0.25], ["F", "4e", 0, 0, 0.2247], ["F", "8i", 0.2429, 0, 0], ["F", "8j", 0.2529, 0.5, 0]], "relaxed_in": "r²SCAN", "starting_structure": "a calculated one from the Alexandria database"}, "ground_state": {"method": "r²SCAN", "program": "dft", "energy_above_hull_meV_per_atom": 17}, "notes_on_the_results": {"notes": ["By their coarse meshes of k-points, the list's energies can be several meV off.", "The runs in the list of orders had another structure, spin state or filling of the orbitals than the ground state, so their energies don't measure the coupling of its spins.", "The crystal's relaxation began in space group Im-3m with 20 atoms in the primitive cell, and didn't keep that symmetry.", "The magnetic order is undecided, since the lowest states are too close to rank with confidence. One of them has opposed spins and no net moment, and the values are for another. The spins lie 7.5 Å or more apart and hardly couple, so they would be paramagnetic at all but the lowest temperatures.", "No state is clearly lower than this one, of those found from 11 collinear starts. The list's distances and energies, per Cu, are from rougher runs with fewer k-points, on one structure close to the final one. With the two compared states relaxed and with the full k-points, the best other state lies 0.1 meV per Cu lower. That is so slight that parallel spins are shown by convention. In the rougher runs, an opposed order at −0.2 meV per Cu has a gap in r²SCAN that is 0.07 eV wider than parallel spins'.", "The starting structure's symmetry leaves electrons in a partly filled degenerate level, so strains that split it were tried too, and led to this state.", "Parallel spins gain 257 meV per Cu on leaving the crystal's symmetry, under which the electrons share a degenerate level's orbitals equally. That comes from filling some of those orbitals rather than others, together with the distortion, and mostly from the filling if the atoms hardly move.", "Without a U, the gap in r²SCAN of a compound with moments on an open d shell can be several times too narrow."]}}